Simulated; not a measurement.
{"formula": "Tl2HfF6", "space_group": "P-3m1", "property": "band gap", "method": {"name": "HSE06, without phonons or spin–orbit coupling, but for the values that name the coupling", "program": "dft", "known_error": "In our tests on ten halides of Tl or Pb, HSE06 without spin–orbit coupling missed the measured gap by 0.3 eV on average, either way."}, "notes": ["The change that spin–orbit coupling makes to the gap is from HSE06 made self-consistent with it.", "In our tests on five halides of Tl or Pb, HSE06's gap with the coupling was 0.4 to 1.0 eV narrower than the measured one."], "caution": "The crystal's structure or ground state is in some doubt; see the notes after the results.", "structure": {"cell": {"a": 6.101, "c": 4.807}, "sites": [["Tl", "2d", "1/3", "2/3", 0.3332], ["Hf", "1a", 0, 0, 0], ["F", "6i", 0.1575, 0.8425, 0.7674]], "relaxed_in": "r²SCAN", "starting_structure": "a calculated one, made by putting other elements into a structure from the Materials Project or the Crystallography Open Database and relaxing it with the learned potential PET-OMat"}, "values": {"band_gap_eV": 6.04, "gap_type": "indirect", "valence_top_at": "L", "conduction_bottom_at": "K", "least_direct_gap_eV": 6.25, "least_direct_gap_at": "K", "band_gap_with_spin_orbit_eV": 5.8, "least_direct_gap_with_spin_orbit_eV": 5.99}, "ground_state": {"method": "r²SCAN", "program": "dft", "energy_above_hull_meV_per_atom": 10, "band_gap_eV": 5.4, "band_gap_with_spin_orbit_eV": 5.13, "magnetic_order": "none"}, "notes_on_the_results": {"notes": ["The remaining notes are on the crystal's structure and ground state.", "The crystal lies 10 meV per atom above another structure of this formula, one built by analogy with a form of K₂HfF₆, in space group C2/c."]}, "run_times": {"this_property": ["HSE06 single point with band energies, 2 runs (9 atoms, 36 k-points): 10 s (bands at 1 k-point) and 12 s (bands at 4 k-points) on 16 vCPUs (Intel Xeon).", "HSE06+SOC single point with band energies (9 atoms, 36 k-points, bands at 1 k-point): 48 s on 16 vCPUs (Intel Xeon).", "Together these used 19 vCPU-minutes."]}}